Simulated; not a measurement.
{"formula": "BaLaCuTeS2", "space_group": "Cmcm", "property": "dielectric response", "method": {"name": "r²SCAN perturbation theory for the field, and r²SCAN+rVV10 finite displacements for the vibrations, at 0 K", "program": "dft", "known_error": "In our tests against measurements, in r²SCAN, electronic permittivities over 5, in transition metals' compounds, were typically 16% too high (12 crystals), and static ones under 20 in those compounds were 13% off (10, mostly measured at room temperature)."}, "notes": ["In our tests on crystals that have gaps under 1.5 eV and no Pb or Bi, the electronic permittivity was up to 40% off.", "Our six compounds of Cu had electronic permittivities 15 to 38% too high.", "The indices and the reflectance, at normal incidence, hold well below the gap and above the vibrations, and the polarisability is by Clausius and Mossotti's relation. A single permittivity is a mean over directions, and the single index and the reflectance follow from the mean electronic permittivity. The principal indices are listed lowest first, and the birefringence is their spread.", "Tensors have x along a and y in the plane of a and b, and a Born tensor is that of the atom at its site's listed position, with a row for each direction of the field.", "The listed frequencies are harmonic, at Γ and transverse, with each degenerate set given once. Stability away from Γ wasn't calculated.", "The values leave out spin–orbit coupling.", "The remaining notes are on the crystal's structure and ground state.", "r²SCAN+rVV10 puts Cu's and Ag's filled d levels too high, so such a compound's gap is typically 0.6 to 1.1 eV too narrow, and can close."], "caution": "Some of these results are doubtful; see the notes after them.", "structure": {"cell": {"a": 4.226, "b": 14.329, "c": 11.583}, "sites": [["Ba", "4c", 0, 0.2204, 0.25], ["La", "4a", 0, 0, 0], ["Cu", "4c", 0, 0.5228, 0.25], ["Te", "4c", 0, 0.9098, 0.25], ["S", "8f", 0, 0.3813, 0.587]], "relaxed_in": "r²SCAN+rVV10", "starting_structure": "a calculated one from the Open Quantum Materials Database"}, "values": {"static_permittivity": 13.2, "electronic_permittivity": 6.08, "ionic_permittivity": 7.13, "refractive_index": 2.47, "principal_refractive_indices": [2.313, 2.513, 2.562], "birefringence": 0.249, "reflectance_below_the_gap": 0.179, "electronic_polarisability_Å3_per_formula_unit": 26.3, "static_permittivity_tensor": [[14.5, 0, 0], [0, 10.3, 0], [0, 0, 14.8]], "electronic_permittivity_tensor": [[6.56, 0, 0], [0, 5.35, 0], [0, 0, 6.31]], "born_charges_e": [{"site": "Ba", "mean": 2.85, "tensor": [[2.95, 0, 0], [0, 3.61, 0], [0, 0, 1.97]]}, {"site": "La", "mean": 3.86, "tensor": [[4.49, 0, 0], [0, 1.99, 0.01], [0, 0.58, 5.11]]}, {"site": "Cu", "mean": 0.35, "tensor": [[0.49, 0, 0], [0, 0.39, 0], [0, 0, 0.18]]}, {"site": "Te", "mean": -2.15, "tensor": [[-1.83, 0, 0], [0, -1.92, 0], [0, 0, -2.71]]}, {"site": "S", "mean": -2.45, "tensor": [[-3.05, 0, 0], [0, -2.04, 0.42], [0, 0.65, -2.27]]}], "infrared_active_frequencies_cm-1": [29, 70, 88, 88, 93, 111, 112, 127, 130, 146, 152, 193, 198, 228, 233, 266], "permittivity_that_each_adds": [0.4, 0.4, 0.75, 0.14, 0.59, 0.33, 0.0, 0.12, 0.23, 0.79, 0.2, 1.87, 0.85, 0.04, 0.34, 0.08], "other_optical_frequencies_cm-1": [48, 56, 61, 61, 86, 94, 105, 126, 130, 141, 191, 208, 210, 233, 237, 239, 260], "highest_polar_longitudinal_frequency_cm-1": 279}, "ground_state": {"method": "r²SCAN+rVV10", "program": "dft", "energy_above_hull_meV_per_atom": 66, "magnetic_order": "none"}, "notes_on_the_results": {"notes": ["The least direct gap is only 1.24 eV in r²SCAN+rVV10, whose gaps are usually too narrow, so the electronic permittivity and the figures that grow with it may be too large. In our tests r²SCAN's ε∞ was 7% above measurement in GaAs, but 29% in Cu₂O, whose band edge has d states.", "Of the 7.13 that the ions add to the mean permittivity, 1.87 comes from the vibration at 193 cm⁻¹ (kinetic energy 84% S and 12% La), 0.85 from that at 198 cm⁻¹ (78% S and 18% La) and 0.79 from that at 146 cm⁻¹ (50% Te and 49% La). The lowest vibration that adds 0.1 or more is at 29 cm⁻¹ (38% La, 34% Ba and 19% Te), and adds 0.40. The polar vibrations' mean frequency, weighted by what each adds and taken over inverse squares, is 88 cm⁻¹.", "The lowest optical vibration's kinetic energy is 38% La, 34% Ba and 19% Te, and the highest one's 85% S and 12% La.", "The structure's symmetry forbids piezoelectricity."]}, "run_times": {"this_property": ["r²SCAN+rVV10 finite-difference Γ-point phonons with their ground state (12 atoms, 80 k-points): 83 s on 16 vCPUs (AMD EPYC).", "r²SCAN DFPT permittivity and Born charges with their ground state (12 atoms, 80 k-points, 240-point k-mesh for the density and further k-points of its own for the field's response): 93 s on 16 vCPUs (AMD EPYC).", "Together these used 47 vCPU-minutes."]}}